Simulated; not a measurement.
{"formula": "AgF", "space_group": "Fm-3m", "property": "relaxed structure and ground state", "method": {"name": "revPBE", "program": "dft", "in_general": "The crystal is relaxed with density functional theory in a plane-wave PAW code, using revPBE, a GGA functional, with spin. DFT starts from a learned potential's guess (PET-MAD or PET-OMat) where that lies near the starting structure, and from the starting structure too where the guess goes far. A few collinear magnetic orders are tried wherever a moment survives, and the relaxation keeps the starting symmetry unless such an order lowers it. All this is at 0 K, for perfectly ordered crystals, without zero-point energy, spin–orbit coupling, a Hubbard U or long-range dispersion forces."}, "values": {"volume_Å3_per_atom": 16.83, "density_g_per_cm3": 6.26, "formation_energy_eV_per_atom": -0.897, "band_gap_eV": 0.0, "magnetic_order": "none"}, "structure": {"cell": {"a": 5.126}, "sites": [["Ag", "4a", 0, 0, 0], ["F", "4b", 0.5, 0.5, 0.5]], "relaxed_in": "revPBE", "starting_structure": "a measured one from the Crystallography Open Database", "before_relaxation": {"space_group": "Fm-3m", "cell": {"a": 4.92}, "sites": [["Ag", "4a", 0, 0, 0], ["F", "4b", 0.5, 0.5, 0.5]]}}, "measured": ["Measured at an unlisted temperature: a = 4.920 Å (Wyckoff, Crystal Structures, volume 1, 1963; COD 9008598). The relaxed volume is 13.1% larger."], "notes_on_the_results": {"notes": ["Relaxed AgF: space group Fm-3m, 2 atoms in the primitive cell, 16.83 Å³ per atom, 6.26 g/cm³", "Neighbours: Ag has 6 F at 2.56 Å [AgF₆ octahedron]. F has 6 Ag at 2.56 Å. The shortest Ag–Ag distance is 3.62 Å.", "Formation energy: −0.897 eV per atom, from fcc Ag (space group Fm-3m) and F₂ molecules.", "Magnetism: no moments. No lower state came from starting with parallel or opposed spins.", "Band gap (revPBE): none, as the valence and conduction bands overlap, by at least 0.04 eV. The density of states at the Fermi level, averaged over about 0.1 eV, is 0.07 per eV per atom."]}, "run_times": {"this_calculation": ["revPBE single point, 6 runs: from 1 s (2 atoms, 7×7×7 k-mesh, spin-polarised) to 6 s (4 atoms, 256 k-points, spin-polarised, light settings) on 4 vCPUs (Intel Xeon), summing to 15 s.", "revPBE relaxation, 3 runs (2 atoms): from 2 s (14×14×14 k-mesh, 2 steps) to 23 s (14×14×14 k-mesh, 7 steps) on 4 vCPUs (Intel Xeon), summing to 31 s.", "revPBE single point with band energies, 3 runs (2 atoms, 11×11×11 k-mesh): from 1 s (bands at 5 k-points) to 4 s (bands at 624 k-points) on 4 vCPUs (Intel Xeon), summing to 7 s.", "Together these used 3.5 vCPU-minutes."]}}